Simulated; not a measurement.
{"formula": "Sc6RhCu5", "space_group": "Cmmm", "property": "relaxed structure and formation energy", "method": {"name": "r²SCAN", "program": "dft", "known_error": "On alloys and other crystals with few anions or none in our tests, it missed measured formation enthalpies by 0.05 eV per atom and volumes by 1.5% on average. Its competing phases and elements may have used any of our builds. Put on one zero, their energies agreed within 0.13 meV per atom in nine of ten, but about one magnetic run in fifty ended in another state."}, "notes": ["A learned potential took the relaxation's first steps, and DFT finished it. No distortion of lower symmetry was looked for, except any that an order of spins or orbitals brings, so the crystal may be unstable against one.", "The hull is built from a list of measured and predicted phases of these elements, in the same method. Most of those were relaxed by a learned potential and then loosely by DFT, which in a few left the potential's cell as it was.", "In our tests the cohesive energies of 22 transition metals missed by 0.4 eV per atom on average, and a compound carries its elements' errors in proportion.", "The states at the Fermi level are averaged over about 0.1 eV.", "A label such as Sc1 counts that element's sites, in the structure's order.", "The formation energy is relative to hcp Sc (ferromagnetic in r²SCAN, unlike the real metal; the moments lower that metal by about 40 meV per Sc atom), fcc Rh and fcc Cu.", "Our list of phases has no other structure of this formula, so none was compared."], "structure": {"cell": {"a": 4.58, "b": 13.767, "c": 6.433}, "sites": [["Sc", "4k", 0, 0, 0.2485], ["Sc", "8n", 0, 0.3342, 0.2498], ["Rh", "2b", 0.5, 0, 0], ["Cu", "2c", 0.5, 0, 0.5], ["Cu", "4i", 0, 0.166, 0], ["Cu", "4j", 0, 0.1644, 0.5]], "relaxed_in": "r²SCAN", "before_relaxation": {"source": "a calculated one from the Alexandria database", "space_group": "Cmmm", "cell": {"a": 4.592, "b": 13.849, "c": 6.516}, "sites": [["Sc", "4k", 0, 0, 0.2468], ["Sc", "8n", 0, 0.3345, 0.2491], ["Rh", "2b", 0.5, 0, 0], ["Cu", "2c", 0.5, 0, 0.5], ["Cu", "4i", 0, 0.1677, 0], ["Cu", "4j", 0, 0.1642, 0.5]]}}, "values": {"formation_energy_eV_per_atom": -0.4, "energy_above_hull_meV_per_atom": 3, "cohesive_energy_eV_per_atom": 4.49, "band_gap_eV": 0.0, "states_at_fermi_level_per_eV_per_atom": 0.65, "unenhanced_sommerfeld_coefficient_mJ_per_K2_per_mol_of_atoms": 1.54, "density_g_per_cm3": 5.65, "volume_Å3_per_atom": 16.9, "magnetic_order": "none", "dimensions_of_bonding": 3, "is_polar": false, "nearest_neighbours_Å": {"Sc–Cu": 2.78, "Sc–Rh": 2.79}, "neighbours": {"Sc1": "6 Cu (2 at 2.78, 2 at 2.79 and 2 at 2.80 Å), 2 Rh at 2.79 Å and 6 Sc (1 at 3.20, 4 at 3.23 and 1 at 3.24 Å)", "Sc2": "1 Rh at 2.79 Å, 7 Cu at 2.79 to 2.84 Å and 6 Sc at 3.21 to 3.26 Å", "Rh": "8 Sc at 2.79 Å and 6 Cu (2 at 3.22 and 4 at 3.24 Å)", "Cu1": "8 Sc (4 at 2.79 and 4 at 2.80 Å), 2 Rh at 3.22 Å and 4 Cu at 3.22 Å", "Cu2": "8 Sc (2 at 2.79, 4 at 2.80 and 2 at 2.82 Å), 4 Cu (2 at 3.22 and 2 at 3.26 Å) and 2 Rh at 3.24 Å", "Cu3": "8 Sc (2 at 2.78, 4 at 2.80 and 2 at 2.84 Å) and 6 Cu (4 at 3.22 and 2 at 3.29 Å)"}, "lowest_mixture_of_other_formulas": [{"formula": "ScCu", "space_group": "Pm-3m", "share_of_atoms": 0.667, "formation_energy_eV_per_atom": -0.27, "structure_is_from": "the Materials Project"}, {"formula": "Sc2RhCu", "space_group": "Pmma", "share_of_atoms": 0.333, "formation_energy_eV_per_atom": -0.671, "structure_is_from": "Alexandria"}], "energy_above_that_mixture_meV_per_atom": 3}, "notes_on_the_results": {"notes": ["The relaxed crystal is itself among the listed phases, one from Alexandria.", "No lower state came from starting with parallel or opposed spins."]}, "run_times": {"relaxation_and_ground_state": ["The learned potential PET-MAD, first guess at the structure, which DFT may not use (12 atoms): 13 s on 4 vCPUs (AMD EPYC).", "r²SCAN single point, 9 runs (12 atoms): from 11 s (160 k-points, light settings) to 36 s (432 k-points) on 4 vCPUs (AMD EPYC), summing to 4.0 min.", "r²SCAN single point, 3 runs (spin-polarised, light settings): from 16 s (12 atoms, 160 k-points) to 22 s (24 atoms, 80 k-points) on 16 vCPUs (AMD EPYC), summing to 55 s.", "r²SCAN relaxation (12 atoms, 192 k-points, 5 steps): 13 s on 16 vCPUs (AMD EPYC).", "r²SCAN single point with band energies (12 atoms, 216 k-points, bands at 214 k-points): 21 s on 16 vCPUs (AMD EPYC).", "Together these used 40 vCPU-minutes."]}}